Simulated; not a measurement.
{"material": "amorphous Ge₁₅Te₄₅Se₄₀", "nominal_atomic_percent": {"Ge": 15.0, "Se": 40.0, "Te": 45.0}, "how_its_cells_were_made": "A learned potential (a NEP) cooled 6 melts of about 100 atoms (starting temperature 1200 K) at 0.7 K/ps, under 0.3 GPa, and another, PET-MAD, annealed them. VASP, in r²SCAN+rVV10 without spin, then relaxed each glass's atoms and volume at 0 K. The melts were cooled under a load, which was chosen to bring six trial glasses near their measured densities. So fast a quench leaves more disorder than a real glass has, and the composition may really crystallise or unmix.", "cell": "Number 2 of 6. One cell's values scatter about the glass's.", "atoms_in_the_cell": {"Ge": 15, "Se": 40, "Te": 45}, "structure": {"method": "A learned potential's quench, last relaxed in r²SCAN+rVV10 by our DFT code.", "cubic_cell_side_angstrom": 14.923, "positions_angstrom": {"Ge": [[8.95, 8.18, 4.89], [3.59, 14.38, 4.8], [1.88, 4.49, 1.68], [8.45, 4.87, 6.12], [5.66, 6.54, 4.58], [1.21, 1.05, 6.02], [1.28, 12.7, 10.65], [7.09, 13.96, 4.0], [3.58, 2.37, 14.3], [5.67, 0.27, 12.18], [5.51, 4.26, 1.76], [3.83, 11.87, 11.96], [5.52, 8.68, 10.3], [6.48, 0.87, 0.8], [10.96, 7.04, 7.7]], "Se": [[0.14, 4.62, 3.21], [12.88, 13.3, 14.39], [3.14, 8.7, 6.19], [9.63, 11.87, 14.27], [14.87, 10.77, 10.15], [8.99, 2.59, 6.04], [9.58, 5.96, 4.33], [6.51, 0.32, 9.95], [3.65, 1.57, 12.08], [3.47, 12.53, 9.71], [13.3, 13.68, 3.18], [1.46, 3.42, 6.13], [7.34, 13.72, 1.61], [5.6, 0.76, 4.61], [2.93, 14.73, 7.08], [9.12, 9.74, 3.12], [3.32, 6.98, 4.55], [1.35, 2.88, 14.89], [1.86, 12.78, 12.95], [6.34, 11.91, 4.84], [8.94, 5.86, 8.23], [4.15, 0.63, 0.88], [3.65, 3.82, 3.14], [6.69, 8.39, 5.62], [10.41, 9.04, 6.53], [9.68, 10.54, 9.5], [7.29, 2.7, 2.11], [2.18, 6.5, 0.38], [6.11, 4.56, 5.82], [0.32, 14.65, 9.74], [13.72, 6.05, 9.88], [1.71, 0.49, 3.74], [7.38, 1.24, 13.55], [5.71, 12.93, 12.99], [6.53, 6.33, 2.35], [6.11, 10.43, 8.84], [4.88, 4.39, 14.39], [4.71, 6.94, 8.88], [14.05, 0.26, 6.79], [2.53, 10.29, 0.37]], "Te": [[1.56, 7.69, 7.87], [9.84, 4.85, 12.05], [14.14, 8.28, 6.44], [9.98, 0.78, 1.83], [11.06, 7.83, 13.03], [6.7, 10.07, 0.17], [1.13, 3.7, 9.8], [12.52, 10.15, 13.45], [12.76, 1.65, 4.91], [11.91, 8.04, 9.92], [0.3, 9.71, 3.68], [3.76, 9.28, 12.16], [11.28, 3.08, 2.63], [4.53, 9.23, 1.6], [2.29, 5.32, 11.75], [11.31, 2.71, 7.08], [1.17, 11.82, 1.95], [0.04, 7.79, 0.95], [10.12, 2.39, 10.72], [3.99, 12.04, 3.72], [13.38, 2.87, 11.92], [0.1, 11.59, 5.76], [7.61, 11.7, 10.56], [4.87, 5.03, 10.57], [7.41, 2.67, 9.91], [11.58, 9.44, 2.56], [11.44, 12.19, 10.43], [10.72, 14.51, 8.76], [10.66, 7.23, 0.84], [14.09, 5.64, 12.39], [3.2, 3.72, 7.99], [12.92, 5.74, 6.55], [6.89, 7.52, 13.98], [9.74, 4.32, 14.7], [7.73, 7.88, 11.43], [12.66, 2.22, 14.54], [9.69, 13.43, 12.32], [13.22, 14.71, 11.26], [0.02, 9.44, 12.33], [8.58, 13.47, 7.4], [11.31, 13.0, 1.48], [12.43, 12.21, 5.09], [9.54, 14.28, 4.82], [14.48, 0.22, 0.24], [13.26, 5.58, 1.53]]}}, "density": {"method": "The volume that VASP's r²SCAN+rVV10 gave after the learned potential's quench.", "known_error": "It was about 4% under the measured density in 32 chalcogenide glasses and films.", "g_per_cm3": 4.99}, "thermal_conductivity": {"method": "Calculated by the harmonic theory of Allen and Feldman, in r²SCAN+rVV10 without spin, by our plane-wave PAW DFT code. That relaxed the cell's atoms again at its volume, to 0.003 eV/Å, and found its force constants by perturbation theory, at 300 eV and Γ. They were interpolated to 4×4×4 wavevectors. The long-ranged forces of the Born charges are left out in this cell, where the filled and empty levels at that k-point, which may be a defect's, lie within 0.5 eV, and the levels there are smeared by 0.05 eV. A mode's diffusivity sums its couplings to the others by the heat flux, and we gave that sum's delta function a Gaussian's standard deviation of 0.3 meV, which is four spacings of the lower half of the modes. The modes have Bose–Einstein statistics, and the structure is frozen at every temperature. Anharmonicity, the long free paths of sound waves, any electrons' heat and a film's interfaces are left out.", "known_error": "It usually reads low, and it failed its check on changes. For about 35 chalcogenide glasses and films at room temperature, it gave a median of about 0.75 of the measured value, and 0.6 to 1.15 for eight in ten. Most bulk selenides read about 0.7, as did Ge₂Sb₂Te₅, the best-measured film, while one laboratory's films and two Te-rich glasses mostly read high. It followed the changes among bulk Ge–Ga–Se glasses, but among like tellurides it did worse than assuming none. Other temperatures are unchecked, and many such glasses soften or crystallise below 600 K.", "cautions": ["Some of these results are doubtful; see the notes after them."], "at_300_k_w_per_m_k": 0.134, "along_x_y_and_z_at_300_k_w_per_m_k": [0.152, 0.135, 0.116], "by_temperature_w_per_m_k": {"100 K": 0.127, "150 K": 0.131, "200 K": 0.133, "250 K": 0.134, "300 K": 0.134, "400 K": 0.135, "500 K": 0.135, "600 K": 0.135}, "notes_on_the_results": {"cautions": ["In this cell, some interpolated modes away from Γ are imaginary, and are left out."]}}, "run_times": ["r²SCAN+rVV10 relaxation, perturbation theory and Allen–Feldman sums in our DFT code (100 atoms): 2,523 s on 16 vCPUs (AMD EPYC)."]}